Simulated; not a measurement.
{"formula": "BaMgSiO4", "space_group": "P6_3", "property": "surface energy and band edges", "of": {"face": "(1 0 -1 1)", "terminations": ["SiO, with O at 0.11 Å beneath it as cut", "O, with O at 0.16 Å and Mg at 0.25 Å beneath it as cut"]}, "method": {"name": "r²SCAN on a slab", "program": "dft"}, "notes": ["The cut breaks 11.1 Ba–O (2.71 to 3.00 Å), 4.6 Mg–O (1.92 to 1.94 Å) and 1.9 Si–O (1.63 Å) bonds per nm², for the two new faces together.", "The slab's two sides differ, so its energy and stress are their means, and any pair of numbers is in the order of the terminations.", "The slab is bare and stoichiometric. A learned potential (PET-OMat) chose its cut.", "The remaining notes are on the crystal's structure and ground state.", "The gap in r²SCAN is typically 20 to 30% too narrow, by our tests."], "caution": "Some of these results are doubtful; see the notes after them.", "values": {"mean_surface_energy_J_per_m2": null, "ionisation_energy_eV": null, "electron_affinity_eV": null}, "structure": {"cell": {"a": 9.128, "c": 8.757}, "sites": [["Ba", "2a", 0, 0, 0], ["Ba", "2b", "1/3", "2/3", 0.0172], ["Ba", "2b", "1/3", "2/3", 0.5247], ["Mg", "6c", 0.0124, 0.3317, 0.2132], ["Si", "6c", 0.0116, 0.3398, 0.8179], ["O", "6c", 0.0619, 0.3498, 0.9982], ["O", "6c", 0.0908, 0.236, 0.7326], ["O", "6c", 0.0939, 0.5343, 0.7568], ["O", "6c", 0.194, 0.7632, 0.3005]], "relaxed_in": "r²SCAN", "starting_structure": "a calculated one from the Materials Project", "slab": {"atoms": 126, "thickness_A": 17.6, "surface_cell": {"a": 9.13, "b": 12.65, "gamma": 68.9}}}, "ground_state": {"method": "r²SCAN", "program": "dft", "energy_above_hull_meV_per_atom": 22, "magnetic_order": "none"}, "notes_on_the_results": {"notes": ["Those differ slightly, which adds to the error of any difference between the runs, and can by itself fail a check.", "As cut, the slab has an electric field inside, from a polar cut or from charge that passes between its sides, and it wasn't relaxed. Another termination of this face needn't have one. Such a field tilts a slab's levels, and makes its energy depend on its thickness. So its figures are unreliable, and none is given as a value."], "on_the_method": {"known_error": "None applies, since it gives no value."}}, "run_times": {"this_property": ["The learned potential PET-OMat, first guess at the structure, which DFT may not use (42 atoms): 13 s on 4 vCPUs (AMD EPYC).", "The learned potential PET-OMat, screening and relaxations of candidate slabs, 6 runs: from 2.2 min (at most 128 atoms, 1 face) to 9.5 min (at most 128 atoms, 7 faces) on 16 vCPUs, summing to 31 min.", "r²SCAN single point, 2 runs (126 atoms, cell with vacuum): 5.7 min (9 k-points) and 9.6 min (36 k-points) on 16 vCPUs (Intel Xeon).", "r²SCAN single point, 5 runs (42 atoms): from 31 s (24 k-points) to 59 s (30 k-points) on 4 vCPUs (Intel Xeon), summing to 3.7 min.", "r²SCAN single point, 15 runs: from 44 s (126 atoms, 9 k-points, cell with vacuum) to 24 min (210 atoms, 25 k-points, cell with vacuum) on 16 vCPUs, summing to 91 min.", "r²SCAN relaxation in a fixed cell, 4 runs (4 k-points, cell with vacuum): from 25 s (84 atoms, 7 steps) to 5.0 min (210 atoms, 8 steps) on 16 vCPUs, summing to 7.8 min.", "r²SCAN single point with band energies, 2 runs (bands at 14 k-points, cell with vacuum): 1.8 min (126 atoms, 9 k-points) and 5.3 min (210 atoms, 6 k-points) on 16 vCPUs (AMD EPYC).", "r²SCAN single point with band energies, 2 runs (42 atoms, bands at 1 k-point): 15 s (12 k-points) and 57 s (3×3×3 k-mesh) on 4 vCPUs (Intel Xeon).", "HSE06 single point with band energies (42 atoms, 12 k-points, bands at 1 k-point): 2.0 min on 16 vCPUs (Intel Xeon).", "Together these used 41 vCPU-hours.", "These runs were for 7 cuts of its faces together."]}}